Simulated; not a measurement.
{"material": "LaMg2Ni", "space_group": "Cmcm (63)", "method": "Plane-wave PAW DFT in our DFT code, on a perfect, fully ordered crystal, which may really be disordered, or stable only at another pressure or temperature. The main method, r²SCAN, relaxed it at 0 K within its space group, and searched its primitive cell for a lower electronic or magnetic state. Its Fermi surface is in r²SCAN, PBEsol, LAK (the meta-GGA of Lebeda, Aschebrock and Kümmel), HSE06 and r²SCAN with spin–orbit coupling, all from that structure and any moments, with no further search. Spin–orbit coupling is left out unless it's named. The interpolated bands were cut into sheets at a row of energies, for a thermal mean at 295 K, and Chambers's formula was summed over the electrons' semiclassical orbits on them, without magnetic breakdown. Except in any section on phonons, the scattering isn't calculated. Every state is assumed to have either the same mean free path λ or the same relaxation time, whose size then cancels from the weak-field Hall coefficient. In r²SCAN, PBEsol and r²SCAN with spin–orbit coupling the sheets are the program's coarser ones, since the run with the usual ones failed. The Hall tensors for assumed scattering in r²SCAN, PBEsol and r²SCAN with spin–orbit coupling, at 295 K, and any bands' parts of them, come instead from further runs, in which our own code summed the weak-field limit of Chambers's formula over the sheets' triangles, with no orbits. Those sheets were cut at the usual accuracy, though in PBEsol and r²SCAN with spin–orbit coupling without the program's optional refinement.", "definitions": "The Hall tensor R is that of E = (R B) × J, and is negative for electrons. Its mean is a third of its trace. The Hall density is 1/|eR|, from that mean, and counts the carriers only for a single round pocket. ρλ is the resistivity times an equal path, and its mean is that of the mean conductivity. The Hall mobility is the size of the mean R over the mean resistivity, so in an anisotropic metal it mixes directions. It's left out where the anisotropy is extreme, or puts it above the mobility for every choice of axes. The ballistic conductance is per area of the named plane. x lies along a, y in the plane of a and b, and z at right angles to both.", "tests": "Our tests, as shares of a Hall tensor's largest component (or of 0.5e-10 m³/C, if that is more), for assumed scattering: in the main method, finer meshes and sheets moved about 4,000 metals' tensors at 0 K by a median 0.3%, about one in 100 by over 10%, and the worst by 56%. Our own sum over the triangles stands in for the orbits where the usual sheets failed, where ρλ differs over tenfold between directions, or where the tensors at 0 and 295 K lie very far apart. In PBEsol, VASP with BoltzTraP2 repeated 131 cells of up to 8 atoms within a median 2.5% for equal paths and 5% for equal times, though a tenth were over about 20% off, and the worst 73%. The finer settings moved the mean transverse magnetoresistance at 100 T nm by a median 0.3% of itself and up to 20%, where it's over 0.001%. HSE06's k-mesh is twice as coarse as the others', and neither it nor the phonons' meshes were tested.", "lab_check": "Our Hall coefficients missed their lab check, which was fixed beforehand for equal paths. In 15 nonmagnetic compounds at room temperature, two of them silicides and none an aluminide, the main method's differed from the measured ones by a median 59%, with one sign wrong, and 5 of 14 elements' signs were wrong too. For equal times the compounds' differed by 57%, with no sign wrong. With the phonons' own scattering they differed by 39%, with no sign wrong, in the 14 that gave a value. Most of the measurements are of films or were read off figures, and three doubtful ones were left out. Other studies of three of our worst misses, which we looked for only afterwards, differ from those used by up to tenfold and lie nearer to ours, so these figures may overstate our errors up to twofold.", "doubts": ["Some of these results are doubtful; see the notes after them."], "with_the_phonons'_scattering": "Its phonons weren't calculated, so its stability is unchecked too.", "Hall_coefficient_at_295_K_for_assumed_scattering_1e-10_m3_C": {"r²SCAN": {"equal_mean_free_paths": {"field along a": 8.65, "field along b": 1.25, "field along c": -2.85, "mean": 2.35}, "equal_relaxation_times": {"field along a": 7.76, "field along b": -0.732, "field along c": -6.73, "mean": 0.099}}, "PBEsol": {"equal_mean_free_paths": {"field along a": 8.14, "field along b": -0.024, "field along c": -4.38, "mean": 1.25}, "equal_relaxation_times": {"field along a": 8.29, "field along b": -1.41, "field along c": -7.82, "mean": -0.315}}, "LAK": {"equal_mean_free_paths": {"field along a": 10.2, "field along b": 2.25, "field along c": -1.21, "mean": 3.73}, "equal_relaxation_times": {"field along a": 7.79, "field along b": -0.232, "field along c": -5.66, "mean": 0.633}}, "HSE06": {"equal_mean_free_paths": {"field along a": 9.33, "field along b": 1.26, "field along c": -1.77, "mean": 2.94}, "equal_relaxation_times": {"field along a": 5.83, "field along b": -1.67, "field along c": -7.15, "mean": -0.998}}, "r²SCAN with spin–orbit coupling": {"equal_mean_free_paths": {"field along a": 9.16, "field along b": 1.11, "field along c": -2.6, "mean": 2.56}, "equal_relaxation_times": {"field along a": 8.53, "field along b": -1.83, "field along c": -6.74, "mean": -0.012}}}, "its_mean_for_equal_paths": {"sign": "All 5 methods with a value have it positive, though they share that assumption.", "range_across_methods_1e-10_m3_C": 2.48, "as_percent_of_their_mean_size": 97.0, "equal_times_give_the_opposite_sign_in": ["PBEsol", "HSE06"]}, "from_that_mean": {"r²SCAN": {"sign": "as of holes", "Hall_density_1e22_per_cm3": 2.65, "Hall_density_per_atom": 0.592, "Hall_mobility_for_each_nm_of_path_cm2_V_s": 1.19}, "LAK": {"sign": "as of holes", "Hall_density_1e22_per_cm3": 1.67, "Hall_density_per_atom": 0.373, "Hall_mobility_for_each_nm_of_path_cm2_V_s": 1.82}, "r²SCAN with spin–orbit coupling": {"sign": "as of holes", "Hall_density_1e22_per_cm3": 2.44, "Hall_density_per_atom": 0.545, "Hall_mobility_for_each_nm_of_path_cm2_V_s": 1.26}}, "by_band_in_r²SCAN_for_equal_paths": {"about": "The bands near the Fermi level, upwards in energy, but for those with next to no part. Two that a screw axis sticks together on a face of the zone count as one.", "bands": [{"percent_of_the_conductivity": 9.9, "part_of_the_mean_Hall_coefficient_1e-10_m3_C": 1.81}, {"percent_of_the_conductivity": 89.5, "part_of_the_mean_Hall_coefficient_1e-10_m3_C": 1.12}, {"percent_of_the_conductivity": 0.6, "part_of_the_mean_Hall_coefficient_1e-10_m3_C": -0.581}]}, "magnetoresistance": {"about": "The rise of the resistivity in a field, in % and to no finer than 0.001, for equal paths. It depends only on the field times the path. A mean is over fields and currents along x, y and z. These values have no lab check.", "transverse_mean": {"r²SCAN": {"100 T nm": 3.4, "1000 T nm": 83.0}, "PBEsol": {"100 T nm": 3.4, "1000 T nm": 81.0}, "LAK": {"100 T nm": 3.5, "1000 T nm": 84.0}, "HSE06": {"100 T nm": 3.6, "1000 T nm": 86.0}, "r²SCAN with spin–orbit coupling": {"100 T nm": 3.4, "1000 T nm": 95.0}}, "longitudinal_mean": {"r²SCAN": {"100 T nm": 1.8, "1000 T nm": 32.0}, "PBEsol": {"100 T nm": 1.8, "1000 T nm": 33.0}, "LAK": {"100 T nm": 1.9, "1000 T nm": 31.0}, "HSE06": {"100 T nm": 1.9, "1000 T nm": 33.0}, "r²SCAN with spin–orbit coupling": {"100 T nm": 1.6, "1000 T nm": 30.0}}, "in_r²SCAN_at_100_T_nm": {"field along x": {"current along x": 0.86, "current along y": 3.8, "current along z": 3.2}, "field along y": {"current along x": 2.5, "current along y": 3.0, "current along z": 5.8}, "field along z": {"current along x": 1.4, "current along y": 3.7, "current along z": 1.5}}}, "Fermi_surface": {"r²SCAN": {"rho_lambda_1e-16_ohm_m2": {"along a": 13.0, "along b": 35.2, "along c": 21.3, "mean": 19.7}, "mean_speed_1e5_m_s": 4.07, "ballistic_conductance_1e15_S_m2": {"(001)": 0.356, "(100)": 0.49, "(010)": 0.251, "(110)": 0.464, "(101)": 0.468, "(011)": 0.327, "(111)": 0.449}}, "PBEsol": {"rho_lambda_1e-16_ohm_m2": {"along a": 12.8, "along b": 33.3, "along c": 19.9, "mean": 18.9}, "mean_speed_1e5_m_s": 3.86, "ballistic_conductance_1e15_S_m2": {"(001)": 0.377, "(100)": 0.504, "(010)": 0.265, "(110)": 0.477, "(101)": 0.483, "(011)": 0.345, "(111)": 0.464}}, "LAK": {"rho_lambda_1e-16_ohm_m2": {"along a": 13.2, "along b": 37.8, "along c": 22.9, "mean": 20.6}, "mean_speed_1e5_m_s": 4.15, "ballistic_conductance_1e15_S_m2": {"(001)": 0.333, "(100)": 0.478, "(010)": 0.234, "(110)": 0.452, "(101)": 0.456, "(011)": 0.308, "(111)": 0.436}}, "HSE06": {"rho_lambda_1e-16_ohm_m2": {"along a": 13.3, "along b": 36.3, "along c": 21.0, "mean": 20.0}, "mean_speed_1e5_m_s": 4.78, "ballistic_conductance_1e15_S_m2": {"(001)": 0.361, "(100)": 0.48, "(010)": 0.242, "(110)": 0.455, "(101)": 0.46, "(011)": 0.325, "(111)": 0.441}}, "r²SCAN with spin–orbit coupling": {"rho_lambda_1e-16_ohm_m2": {"along a": 13.2, "along b": 35.8, "along c": 22.5, "mean": 20.2}, "mean_speed_1e5_m_s": 3.99, "ballistic_conductance_1e15_S_m2": {"(001)": 0.34, "(100)": 0.482, "(010)": 0.245, "(110)": 0.456, "(101)": 0.458, "(011)": 0.315, "(111)": 0.44}}}, "at_0_K": {"Hall_coefficient_1e-10_m3_C": {"r²SCAN": {"equal_mean_free_paths": {"field along a": 8.71, "field along b": 1.35, "field along c": -4.67, "mean": 1.8}, "equal_relaxation_times": {"field along a": 8.0, "field along b": -0.5, "field along c": -7.22, "mean": 0.093}}}, "largest_change_of_a_component_with_finer_meshes_and_sheets_in_r²SCAN": {"equal_mean_free_paths": {"1e-10_m3_C": 0.022, "percent_of_the_largest_component": 0.3}, "equal_relaxation_times": {"1e-10_m3_C": 0.027, "percent_of_the_largest_component": 0.3}}}, "copper_calculated_likewise": {"Hall_coefficient_at_295_K_1e-10_m3_C": {"with_the_phonons'_scattering": {"r²SCAN": -0.399, "PBEsol": -0.389, "RPBE": -0.477}, "equal_mean_free_paths": {"r²SCAN": -0.357, "PBEsol": -0.358, "LAK": -0.35, "HSE06": -0.375}, "equal_relaxation_times": {"r²SCAN": -0.452, "PBEsol": -0.453, "LAK": -0.444, "HSE06": -0.472}}, "transverse_magnetoresistance_at_100_T_nm_percent": {"r²SCAN": 0.027, "PBEsol": 0.027, "LAK": 0.027, "HSE06": 0.028}}, "structure_in_r²SCAN": {"conventional_cell": {"lengths_A": [4.2954, 10.0924, 8.2359], "angles_deg": [90.0, 90.0, 90.0]}, "primitive_vectors_A": [[2.1477, -5.0462, 0.0], [2.1477, 5.0462, 0.0], [0.0, 0.0, 8.2359]], "fractional_sites": [["La", 0.945, 0.055, 0.25], ["La", 0.055, 0.945, 0.75], ["Mg", 0.6575, 0.3425, 0.0549], ["Mg", 0.3425, 0.6575, 0.5549], ["Mg", 0.6575, 0.3425, 0.4451], ["Mg", 0.3425, 0.6575, 0.9451], ["Ni", 0.2193, 0.7807, 0.25], ["Ni", 0.7807, 0.2193, 0.75]]}, "notes_on_the_results": {"doubts": ["In HSE06 the program warned of a possible lower state, with a gap or unpaired spins, though true metals can get that warning too. None was searched for.", "For a field along at least one axis, the Hall coefficient's sign depends on the scattering.", "In r²SCAN its ρλ differs 2.7-fold between directions, so a polycrystal's Hall coefficient can lie far from this mean."]}, "run_times": ["r²SCAN relaxation of the crystal, with a search for lower electronic states, in our DFT code (8 atoms): 545 s on 32 vCPUs (Intel Xeon).", "r²SCAN Fermi sheets at 295 K, with their orbits in a magnetic field, in our DFT code, in which at least one calculation stopped for want of memory: 60 s on 16 vCPUs (AMD EPYC).", "r²SCAN Fermi sheets at 295 K, with their orbits in a magnetic field, in our DFT code (8 atoms): 45 s on 16 vCPUs (AMD EPYC).", "r²SCAN Fermi sheets at 0 K, with their orbits in a magnetic field, in our DFT code, 2 runs (8 atoms): 40 to 133 s each on 16 vCPUs (AMD EPYC, Intel Xeon).", "PBEsol Fermi sheets at 295 K, with their orbits in a magnetic field, in our DFT code, in which at least one calculation stopped for want of memory: 87 s on 16 vCPUs (Intel Xeon).", "PBEsol Fermi sheets at 295 K, with their orbits in a magnetic field, in our DFT code (8 atoms): 82 s on 16 vCPUs (Intel Xeon).", "LAK Fermi sheets at 295 K, with their orbits in a magnetic field, in our DFT code (8 atoms): 219 s on 16 vCPUs (AMD EPYC).", "HSE06 Fermi sheets at 295 K, with their orbits in a magnetic field, in our DFT code (8 atoms): 245 s on 16 vCPUs (AMD EPYC).", "r²SCAN with spin–orbit coupling Fermi sheets at 295 K, with their orbits in a magnetic field, in our DFT code, in which at least one calculation stopped for want of memory: 244 s on 16 vCPUs (AMD EPYC).", "r²SCAN with spin–orbit coupling Fermi sheets at 295 K, with their orbits in a magnetic field, in our DFT code (8 atoms): 150 s on 16 vCPUs (Intel Xeon).", "r²SCAN Fermi sheets at 295 K, for the sum over their triangles, in our DFT code (8 atoms): 269 s on 16 vCPUs (AMD EPYC 9755).", "PBEsol Fermi sheets at 295 K, for the sum over their triangles, in our DFT code (8 atoms): 42 s on 16 vCPUs (Intel Xeon).", "r²SCAN with spin–orbit coupling Fermi sheets at 295 K, for the sum over their triangles, in our DFT code (8 atoms): 162 s on 16 vCPUs (AMD EPYC)."]}